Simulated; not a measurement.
{"formula": "Ti5ON4", "space_group": "Immm", "property": "Bader charges", "method": {"name": "r²SCAN, with Bader's analysis of the density", "program": "our DFT code", "known_error": "In our tests on over 100 crystals, our DFT code's and VASP's mean charges of an element differed by 0.01 e in the median, and by about 0.3 e at most, in perchlorates, where our DFT code's match a calculation with all the electrons."}, "notes": ["A Bader charge is not an oxidation state: in a salt it's usually smaller, and in an alloy it also counts how the atoms share the space.", "Our own script averages the atoms' charges, and gives any maximum of the density on a bond between two like atoms of a non-metal or metalloid to those atoms.", "Electrons between the atoms, as in an electride, count as an atom's unless the density has a maximum there."], "values": {"mean_charges_e": {"Ti": 1.79, "O": -1.49, "N": -1.86}, "mean_basin_volumes_Å3": {"Ti": 7.9, "O": 10.6, "N": 11.3}}, "structure": {"cell": {"a": 2.994, "b": 4.236, "c": 15.031}, "sites": [["Ti", "2a", 0, 0, 0], ["Ti", "4i", 0, 0, 0.1991], ["Ti", "4i", 0, 0, 0.3939], ["O", "2d", 0.5, 0, 0.5], ["N", "4j", 0.5, 0, 0.0992], ["N", "4j", 0.5, 0, 0.2994]], "relaxed_in": "r²SCAN", "starting_structure": "a calculated one from the Alexandria database"}, "ground_state": {"method": "r²SCAN", "program": "our DFT code", "energy_above_hull_meV_per_atom": 35, "magnetic_order": "none"}, "run_times": {"this_property": ["Our DFT code, r²SCAN single point with Bader charges (10 atoms, 960 k-points): 25 s on 4 vCPUs (AMD EPYC)."]}}